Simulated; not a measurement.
{"formula": "MnIr2", "space_group": "Pnma", "property": "magnetic moments under pressure", "method": {"name": "r²SCAN, from cells of slightly less and more volume with the shape and atoms relaxed, at 0 K", "program": "dft", "known_error": "In our tests of r²SCAN on three strongly magnetic metals, the net moment's fall with pressure was within 12% of the measured one in two of them, but three times too small in YFe₂, and in 29 crystals whose d ln m/d ln V was 1 or more, another meta-GGA found no magnetic order in half, and typically differed by a factor of two in the rest."}, "notes": ["r²SCAN can give V, Cr or Mn moments that are too large, or that the real metal lacks, and may then make it far too soft. In one test, on ten metals in which a third or more of the atoms were of those elements and had at least 1 μB, three bulk moduli were 24 to 43% below the measured ones, and the rest within 18%.", "The values leave out spin–orbit coupling.", "The remaining notes are on the crystal's structure and ground state.", "A non-collinear magnetic order, of which none was calculated, may be lower.", "r²SCAN can give a metal moments that are too large, or that the real one lacks, and can choose the wrong order.", "r²SCAN's large moments on Mn made several metals' volumes over 5% too large in our tests."], "values": {"log_moment_slope_with_log_volume": 1.27, "hydrostatic_bulk_modulus_GPa": 248}, "structure": {"cell": {"a": 4.737, "b": 4.341, "c": 8.071}, "sites": [["Mn", "4c", 0.1616, 0.25, 0.1649], ["Ir", "4c", 0.1649, 0.25, 0.834], ["Ir", "4c", 0.1616, 0.25, 0.4956]], "relaxed_in": "r²SCAN", "starting_structure": "a calculated one from the Alexandria database"}, "ground_state": {"method": "r²SCAN", "program": "dft", "energy_above_hull_meV_per_atom": 79, "magnetic_order": "antiferromagnetic"}, "notes_on_the_results": {"notes": ["With 2% less and more volume (steps of 0.02 in ln V), and the shape and atoms relaxed, in the same magnetic order, the pressure changes by +5.22 and −4.71 GPa, which is a bulk modulus of 248 GPa. Each 1% of volume changes a by 0.34%, b by 0.34% and c by 0.33%.", "The integral of the spin density's size, which is 1.39 μB per atom, changes by −2.61% when squeezed and by +2.49% when stretched, so d ln m/d ln V is 1.27."]}, "run_times": {"this_property": ["r²SCAN relaxation in a fixed cell, 8 runs (12 atoms, 540 k-points, spin-polarised): from 46 s (2 steps) to 1.7 min (4 steps) on 16 vCPUs (Intel Xeon), summing to 9.7 min."]}}